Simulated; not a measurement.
{"step": "SiHBr2* → SiHBr* + Br*", "face": "ScSi(010)", "about": "Part of a network of reactions for the thermal atomic layer deposition of ScSi on itself. The slab was cut from the crystal at rev-vdW-DF2's lattice (a = 3.975, b = 9.870, c = 3.658 Å), and is 7.6 Å thick, with its lowest 50% of atoms held and Sc and Si outermost. In rev-vdW-DF2 it had the lowest surface energy of 26 endings of 9 low-index faces that aren't polar, each in its smallest cell, at chemical potentials midway between those of the film's equilibria with its two neighbouring solids. In rev-vdW-DF2's tests of this slab with Cl, CO and an adatom, a finer k-mesh than the energies' moved an energy of adsorption by up to 0.01 eV (0.6%), a wider cell (where the site was the same) by 0.007 eV (0.3%), and more held layers by 0.02 eV (1.1%), where the percentages are of those energies' mean size. Its low work function can bring the program's warning of density in the vacuum, but 7.5 Å more vacuum moved the energies of HN(CH₃)₂, CH₃ and Br by at most 0.001 eV (0.1% of their binding).", "method": "Plane-wave PAW DFT in our DFT code. rev-vdW-DF2 made the structures and vibrations, from starts that learned potentials proposed, and r²SCAN+rVV10, optB88-vdW and RPBE are single points on those structures. optB88-vdW is close kin to rev-vdW-DF2, so their agreement shows little, and RPBE has no dispersion, so it binds large fragments too weakly. A star marks what is adsorbed. Each fragment is alone in its cell on a clean face, where a film that grows is crowded and rough. Energies are electronic, with no zero-point energy unless they say so. The slab is Sc32Si32, with its lowest 32 atoms held, in a cell of 1.16 nm² by 25 Å, with a dipole correction. Its k-mesh is 2×2 shifted for structures and 3×3 for energies, which are extrapolated from a Gaussian smearing of 0.2 eV. Each energy had a search for lower electronic states. rev-vdW-DF2's also tested for a magnet, and the other methods have spin only where it found one. Wavenumbers are with the slab held still, so by the reduced mass the stretch of a bond to one of its atoms is too low, by up to about half where that atom is much the lighter. Reactants and products are each at their lowest found, and apart, from runs that aren't among those timed here. Atoms count as bonded within 1.22 times the sum of their covalent radii plus 0.1 Å, and hollows of different stacking aren't told apart.", "search": "The learned potential PET-MAD began 18 scans and 40 guesses with the bonds half made, and refined the lowest, which it also tried at 24 other places. Another learned potential climbed from 32 copies of the lowest tops. DFT tried 2 of the lowest paths, and a lower one may exist. Moves between sites and conformers are taken to be faster than the step. One calculator jumped between all these structures, which is the likely cause of any warning on its trajectory's energy.", "known_errors": ["Against 15 barriers of small molecules on Ru, Rh, Ir and NiAl, derived from measurements (three are those of functionals that match molecular beams, one of them RPBE), the mean absolute error was 0.41 eV (46% of the mean size) in rev-vdW-DF2, 0.50 (55%) in r²SCAN+rVV10, 0.35 (39%) in optB88-vdW and 0.16 (18%) in RPBE. On average rev-vdW-DF2 put the 7 from the gas 0.56 eV (77%) too low, the 5 splittings on the surface 0.29 eV (31%) too low and the 3 recombinations 0.28 eV (22%) too high. In rev-vdW-DF2, 29 differences between them of over 0.2 eV (0.87 on average) were 58% off, and 86% had the right sign. So rev-vdW-DF2 missed our pass mark (0.2 eV and 25%, with differences under 50% off and 85% right in sign). RPBE met it. Trends between faces are barely tested. No measured case had a halogen, a precursor or a large ligand, or was on Mo or a silicide.", "A random 162 steps were searched again on PET-MAD alone, about three times as hard and from another seed. In rev-vdW-DF2 its top was over 0.1 eV lower (about 14% of a typical barrier) in 24, and that much higher in 11. Only 10 of the lower ones were converged saddles that lead to the products, and those were at most 0.5 eV lower.", "As a test of the program alone, VASP made r²SCAN+rVV10 single points on the same structures for 1099 steps of smaller fragments without spin. Its barriers differed from our DFT code's by a mean 0.004 eV (0.6% of their mean size), and by at most 0.03."], "outcome": "On the lowest proposed path DFT couldn't converge this step's saddle, so the barrier is only an estimate, which may be too high or too low. The top is no stationary point: DFT relaxed it with its reacting coordinates held where PET-MAD's path was highest, and with springs on any other bond within the adsorbate that was about to part. ", "reaction_energy_eV": {"rev-vdW-DF2": -0.64, "r²SCAN+rVV10": -0.81, "optB88-vdW": -0.65, "RPBE": -0.89, "range": "0.25 eV, 33% of their mean size (0.17 eV without RPBE)", "signs": "agree"}, "in_rev-vdW-DF2": {"apart": {"SiHBr2*": "Si to 2 Sc and 1 Si; H to 1 Sc; Br to 2 Sc", "Br*": "Br to 2 Sc", "SiHBr*": "Si to 4 Sc and 1 Si"}, "at_the_top": {"bonds_to_the_slab_Å": {"Br1–Sc(s)": [2.85, 2.9], "Si2–Sc(s)": [2.66], "Si2–Si(s)": [2.92], "Br4–Sc(s)": [2.64]}, "own_bonds_Å": {"Br1–Si2": 2.58, "Si2–H3": 1.52, "Si2–Br4": 2.7}, "bader_charge_e": -1.22, "bader_charges_e": {"Br1": -0.67, "Si2": 0.73, "H3": -0.64, "Br4": -0.63}, "work_function_eV": {"clean": 2.93, "with_it": 3.81}, "d_band_centre_of_the_bonded_atoms_when_clean_eV": 1.38, "largest_move_of_a_slab_atom_Å": 0.18, "wavenumbers_cm-1": "43i 36 52 67 103 116 143 156 203 579 659 1985", "structure_Å": "Br1 0.00 0.00 2.36; Si2 2.26 -1.24 2.16; H3 2.30 -1.06 3.67; Br4 1.14 -3.62 2.78; Sc(s) -1.41 -1.12 0.09; Sc(s) 0.99 1.44 0.11; Si(s) 1.24 -1.20 -0.58; Sc(s) 3.89 -1.17 0.05; Sc(s) 1.48 -3.81 0.17"}}, "notes": ["Past the top further bonds part, to give SiH* + 2 Br*, so the path doesn't end at the equation's products, and any backward rate follows only from detailed balance.", "In rev-vdW-DF2, r²SCAN+rVV10, optB88-vdW the top lies below the reactants or the products, so the barrier is only the rise to the higher of those."], "run_times": ["a search for a fragment's poses with the learned potential PET-MAD (68 atoms): 559 s on 16 vCPUs (Intel Xeon).", "a search for a step's saddles with the learned potential PET-MAD (68 atoms): 927 s on 16 vCPUs (Intel Xeon).", "rev-vdW-DF2 search for a saddle and its ends in our DFT code, with the learned potential PET-MAD choosing the steps, 2 runs (68 atoms): 117 to 2,731 s each on 16 vCPUs (AMD EPYC).", "rev-vdW-DF2 relaxation of a slab in our DFT code (64 atoms): 66 s on 16 vCPUs (Intel Xeon).", "rev-vdW-DF2 single point on a slab in our DFT code, with a search for lower electronic states, 3 runs (64 to 68 atoms): 26 to 243 s each on 16 vCPUs (AMD EPYC, Intel Xeon).", "r²SCAN+rVV10 single point on a slab in our DFT code, with a search for lower electronic states, 2 runs (64 to 68 atoms): 99 to 108 s each on 16 vCPUs (AMD EPYC).", "optB88-vdW single point on a slab in our DFT code, with a search for lower electronic states, 2 runs (64 to 68 atoms): 34 to 53 s each on 16 vCPUs (AMD EPYC, Intel Xeon).", "RPBE single point on a slab in our DFT code, with a search for lower electronic states, 2 runs (64 to 68 atoms): 48 to 56 s each on 16 vCPUs (Intel Xeon).", "searches for saddles and their ends with a learned potential, and not DFT (68 atoms): 31 s on one shared H100.", "rev-vdW-DF2 force constants of an adsorbate by finite differences in our DFT code (68 atoms): 557 s on 16 vCPUs (Intel Xeon)."]}